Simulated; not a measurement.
{"series": "Wet etching of SiCl₂(OH)–Cl, with 3 further water molecules", "what_changes": "the etchant", "about": "These values are gathered from the members' own records, and the series may have further members that aren't given here. A pair of members is compared in the methods that have both. The methods disagree on it if two put it in opposite orders, each by more than any stated margin, and it's otherwise too close to tell if one is within that margin. Signs are counted likewise. A percentage is null where the mean size is within the margin. Agreement between methods doesn't show that they're right.", "quantities": [{"quantity": "the free-energy barrier at 25 °C, in kJ/mol, as the largest rise from the separate reactants, their complex or an intermediate", "methods_and_checks": ["Each cluster is a free molecule, whose name gives the bond that breaks after a dash, or as atoms 1 and 2 of its SMILES, and one step's rate isn't a film's etch rate. The functionals' values are def2-TZVPD single points by PySCF 2.15.1, in SMD water unless another continuum is named, on B3LYP-D4's structures, which a learned potential proposed, and with B3LYP-D4's vibrations. Any CCSD(T) is Psi4 1.11's DLPNO, with MP2's correction to the basis limit and ωB97M-V's solvation. The separate reactants are the cluster alone, and the etchant with its waters, each at 1 mol/L but for water, which is pure. Every method's barrier is along the path whose top is the lowest found by ωB97M-V, though it may start from a minimum beside that path, and every method's highest free energy is on that same path, which needn't be the lowest by the other methods. These calculations missed their check against measurements. ωB97M-V's barriers are 13 kJ/mol (17%) off on average for molecules in water, and order 49 of 53 clearly different pairs rightly, but its differences are about as far off as the measured ones are large. Against films' etch rates it's 27 kJ/mol (30%) off for Si, Ge and their compounds, and 44 (54%) too low for metals' oxides. It orders only 24 of 35 clear pairs of films rightly, and wrongly makes nitride faster than silica in dilute HF, and Ge slower than Si in H₂O₂.", {"for": ["OH⁻", "H₃O⁺ (hydrolysis)", "water, helped by HF"], "about": "Water's own path also runs in such a bath, so a barrier above water's doesn't mean that this etchant slows the step."}, {"for": ["H₃O⁺ (hydrolysis)"], "about": "H₃O⁺ has to stay beside the bond, and one of its own few waters attacks, so its barrier is probably higher than in a bath. "}], "members": [{"member": "water", "note": "Associative.", "ωB97M-V": 33.8, "PBE0-D3(BJ)": 39.1, "r²SCAN-D4": 34.9, "LC-ωPBE-D3(BJ)": 40.0, "CCSD(T)": 39.2, "ωB97M-V in C-PCM": 35.6}, {"member": "OH⁻", "note": "Associative.", "ωB97M-V": 68.7, "PBE0-D3(BJ)": 72.4, "r²SCAN-D4": 69.5, "LC-ωPBE-D3(BJ)": 74.6, "CCSD(T)": 78.7, "ωB97M-V in C-PCM": 56.8}, {"member": "H₃O⁺ (hydrolysis)", "note": "Associative.", "PBE0-D3(BJ)": 72.2, "r²SCAN-D4": 70.4, "LC-ωPBE-D3(BJ)": 74.6, "CCSD(T)": 78.6, "ωB97M-V in C-PCM": 85.8}, {"member": "HF", "note": "Associative.", "ωB97M-V": 45.2, "PBE0-D3(BJ)": 48.7, "r²SCAN-D4": 41.7, "LC-ωPBE-D3(BJ)": 49.7, "CCSD(T)": 54.6, "ωB97M-V in C-PCM": 49.7}, {"member": "F⁻", "note": "Associative.", "ωB97M-V": 34.2, "PBE0-D3(BJ)": 39.5, "r²SCAN-D4": 33.6, "LC-ωPBE-D3(BJ)": 42.5, "CCSD(T)": 39.8, "ωB97M-V in C-PCM": 30.6}, {"member": "HF₂⁻", "note": "Associative.", "ωB97M-V": 40.2, "PBE0-D3(BJ)": 43.3, "r²SCAN-D4": 34.0, "LC-ωPBE-D3(BJ)": 50.5, "CCSD(T)": 48.9, "ωB97M-V in C-PCM": 32.0}, {"member": "water, helped by HF", "note": "Associative. Its record lists a doubt.", "ωB97M-V": 47.6, "PBE0-D3(BJ)": 50.9, "r²SCAN-D4": 43.7, "LC-ωPBE-D3(BJ)": 51.9, "CCSD(T)": 57.4, "ωB97M-V in C-PCM": 54.6}]}, {"quantity": "the path's highest free energy above the separate reactants at 25 °C, in kJ/mol", "methods_and_checks": ["Each cluster is a free molecule, whose name gives the bond that breaks after a dash, or as atoms 1 and 2 of its SMILES, and one step's rate isn't a film's etch rate. The functionals' values are def2-TZVPD single points by PySCF 2.15.1, in SMD water unless another continuum is named, on B3LYP-D4's structures, which a learned potential proposed, and with B3LYP-D4's vibrations. Any CCSD(T) is Psi4 1.11's DLPNO, with MP2's correction to the basis limit and ωB97M-V's solvation. The separate reactants are the cluster alone, and the etchant with its waters, each at 1 mol/L but for water, which is pure. Every method's barrier is along the path whose top is the lowest found by ωB97M-V, though it may start from a minimum beside that path, and every method's highest free energy is on that same path, which needn't be the lowest by the other methods. These calculations missed their check against measurements. ωB97M-V's barriers are 13 kJ/mol (17%) off on average for molecules in water, and order 49 of 53 clearly different pairs rightly, but its differences are about as far off as the measured ones are large. Against films' etch rates it's 27 kJ/mol (30%) off for Si, Ge and their compounds, and 44 (54%) too low for metals' oxides. It orders only 24 of 35 clear pairs of films rightly, and wrongly makes nitride faster than silica in dilute HF, and Ge slower than Si in H₂O₂.", {"for": ["OH⁻", "H₃O⁺ (hydrolysis)", "water, helped by HF"], "about": "Water's own path also runs in such a bath, so a barrier above water's doesn't mean that this etchant slows the step."}, {"for": ["H₃O⁺ (hydrolysis)"], "about": "H₃O⁺ has to stay beside the bond, and one of its own few waters attacks, so its barrier is probably higher than in a bath. "}], "members": [{"member": "water", "ωB97M-V": 33.8, "PBE0-D3(BJ)": 39.1, "r²SCAN-D4": 34.9, "LC-ωPBE-D3(BJ)": 40.0, "CCSD(T)": 39.2, "ωB97M-V in C-PCM": 35.6}, {"member": "OH⁻", "ωB97M-V": 14.7, "PBE0-D3(BJ)": 20.8, "r²SCAN-D4": 14.6, "LC-ωPBE-D3(BJ)": 28.2, "CCSD(T)": 21.6, "ωB97M-V in C-PCM": -1.8}, {"member": "H₃O⁺ (hydrolysis)", "PBE0-D3(BJ)": 72.2, "r²SCAN-D4": 70.4, "LC-ωPBE-D3(BJ)": 74.6, "CCSD(T)": 78.6, "ωB97M-V in C-PCM": 85.8}, {"member": "HF", "ωB97M-V": 45.2, "PBE0-D3(BJ)": 48.7, "r²SCAN-D4": 41.7, "LC-ωPBE-D3(BJ)": 49.7, "CCSD(T)": 54.6, "ωB97M-V in C-PCM": 49.7}, {"member": "F⁻", "ωB97M-V": 34.2, "PBE0-D3(BJ)": 39.5, "r²SCAN-D4": 32.8, "LC-ωPBE-D3(BJ)": 42.5, "CCSD(T)": 39.8, "ωB97M-V in C-PCM": 29.5}, {"member": "HF₂⁻", "ωB97M-V": 40.2, "PBE0-D3(BJ)": 43.3, "r²SCAN-D4": 34.0, "LC-ωPBE-D3(BJ)": 50.5, "CCSD(T)": 48.9, "ωB97M-V in C-PCM": 32.0}, {"member": "water, helped by HF", "ωB97M-V": 47.6, "PBE0-D3(BJ)": 50.9, "r²SCAN-D4": 43.7, "LC-ωPBE-D3(BJ)": 51.9, "CCSD(T)": 57.4, "ωB97M-V in C-PCM": 54.6}]}, {"quantity": "the free energy of the whole reaction with the neutral reagent, between separate molecules with no explicit water at 25 °C, in kJ/mol", "methods_and_checks": ["Each cluster is a free molecule, whose name gives the bond that breaks after a dash, or as atoms 1 and 2 of its SMILES, and one step's rate isn't a film's etch rate. The functionals' values are def2-TZVPD single points by PySCF 2.15.1, in SMD water unless another continuum is named, on B3LYP-D4's structures, which a learned potential proposed, and with B3LYP-D4's vibrations. Any CCSD(T) is Psi4 1.11's DLPNO, with MP2's correction to the basis limit and ωB97M-V's solvation. The separate reactants are the cluster alone, and the etchant with its waters, each at 1 mol/L but for water, which is pure.", "Against eight measured equilibria, ωB97M-V's net reactions are 28 kJ/mol (109%) too favourable for the four in which HF replaces a borate's OH, and 6 (47%) off on average for the rest.", {"for": ["HF"], "about": "Against the NBS tables (Wagman et al., J. Phys. Chem. Ref. Data 11, Suppl. 2, 1982), ωB97M-V in SMD hydrates a lone HF 14 kJ/mol (43%) too weakly, and a water 4 kJ/mol (16%) too strongly, which by itself makes the side with HF too high."}], "members": [{"member": "water", "ωB97M-V": -23.2, "PBE0-D3(BJ)": -18.4, "r²SCAN-D4": -24.6, "LC-ωPBE-D3(BJ)": -21.6, "CCSD(T)": -22.0, "ωB97M-V in C-PCM": -29.3}, {"member": "HF", "ωB97M-V": -43.6, "PBE0-D3(BJ)": -36.7, "r²SCAN-D4": -46.9, "LC-ωPBE-D3(BJ)": -40.3, "CCSD(T)": -43.5, "ωB97M-V in C-PCM": -47.2}], "agreement": {"margin": 4.0, "all methods": {"on_each_member's_sign": {"agree": 2, "disagree": 0}, "on_each_pair's_order": {"agree": 1, "disagree": 0}}, "PBE0-D3(BJ) against ωB97M-V": {"on_each_member's_sign": {"agree": 2, "disagree": 0}, "on_each_pair's_order": {"agree": 1, "disagree": 0}, "mean_difference": 5.85, "mean_absolute_difference_as_percent_of_the_mean_size": 17.5, "mean_absolute_difference_in_changes_between_members_as_percent_of_their_mean_size": 10.3}, "r²SCAN-D4 against ωB97M-V": {"on_each_member's_sign": {"agree": 2, "disagree": 0}, "on_each_pair's_order": {"agree": 1, "disagree": 0}, "mean_difference": -2.35, "mean_absolute_difference_as_percent_of_the_mean_size": 7.0, "mean_absolute_difference_in_changes_between_members_as_percent_of_their_mean_size": 9.3}, "LC-ωPBE-D3(BJ) against ωB97M-V": {"on_each_member's_sign": {"agree": 2, "disagree": 0}, "on_each_pair's_order": {"agree": 1, "disagree": 0}, "mean_difference": 2.45, "mean_absolute_difference_as_percent_of_the_mean_size": 7.3, "mean_absolute_difference_in_changes_between_members_as_percent_of_their_mean_size": 8.3}, "CCSD(T) against ωB97M-V": {"on_each_member's_sign": {"agree": 2, "disagree": 0}, "on_each_pair's_order": {"agree": 1, "disagree": 0}, "mean_difference": 0.65, "mean_absolute_difference_as_percent_of_the_mean_size": 1.9, "mean_absolute_difference_in_changes_between_members_as_percent_of_their_mean_size": 5.4}, "ωB97M-V in C-PCM against ωB97M-V": {"on_each_member's_sign": {"agree": 2, "disagree": 0}, "on_each_pair's_order": {"agree": 1, "disagree": 0}, "mean_difference": -4.85, "mean_absolute_difference_as_percent_of_the_mean_size": 14.5, "mean_absolute_difference_in_changes_between_members_as_percent_of_their_mean_size": 12.3}}}]}